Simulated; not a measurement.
{"formula": "Ni3Si2O5(OH)4", "space_group": "P31m", "property": "band gap", "method": {"name": "HSE06, without phonons or spin–orbit coupling", "program": "dft", "known_error": "In our tests on 44 magnetic insulators of 3d metals, HSE06 missed the measured gap, mostly an edge of absorption, by 0.7 eV on average, and was usually too wide."}, "notes": ["Excitations within a partly filled d shell can absorb light far below this gap.", "The remaining notes are on the crystal's structure and ground state.", "r²SCAN+U+rVV10 can choose the wrong magnetic order, or give one to a crystal that really has none."], "caution": "The crystal's structure or ground state is in some doubt; see the notes after the results.", "values": {"band_gap_eV": 4.53, "gap_type": "direct", "valence_top_at": "Γ", "conduction_bottom_at": "Γ", "least_direct_gap_eV": 4.53, "sizes_of_the_largest_moments_within_atomic_spheres_μB": {"Ni": 1.72}}, "structure": {"cell": {"a": 5.285, "c": 7.191}, "sites": [["Ni", "3c", 0.3324, 0, 0], ["H", "1a", 0, 0, 0.2855], ["H", "3c", 0.6553, 0, 0.7303], ["Si", "2b", "1/3", "2/3", 0.3819], ["O", "1a", 0, 0, 0.1518], ["O", "2b", "1/3", "2/3", 0.1602], ["O", "3c", 0.5135, 0, 0.4662], ["O", "3c", 0.6657, 0, 0.864]], "relaxed_in": "r²SCAN+U+rVV10 (U = 2.4 eV on Ni)", "starting_structure": "a calculated one from the Materials Project"}, "ground_state": {"method": "r²SCAN+U+rVV10", "program": "dft", "energy_above_hull_meV_per_atom": 0, "band_gap_eV": 3.31, "magnetic_order": "ferromagnetic", "kind_of_order_is_decided_in_this_method": false}, "notes_on_the_results": {"notes": ["Both edges belong to the majority spin.", "The remaining notes are on the crystal's structure and ground state.", "The magnetic order is undecided, since the lowest states are too close to rank with confidence."]}, "run_times": {"this_property": ["HSE06 single point with band energies (18 atoms, 48 k-points, bands at 3 k-points, spin-polarised): 93 s on 16 vCPUs (Intel Xeon)."]}}